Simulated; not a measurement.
{"formula": "ZnGeO3", "space_group": "Pnma", "property": "Seebeck coefficient against doping and temperature", "of": {"carriers": "holes"}, "method": {"name": "Boltzmann equation at a constant relaxation time, on r²SCAN's bands with spin–orbit coupling", "program": "The DFT code and BoltzTraP2 26.3.1"}, "notes": ["BoltzTraP2 interpolated the bands from 141 k-points that symmetry leaves distinct, and misses further points near the edges by about 1 meV.", "Each mass is that of one parabolic band with as many holes and the same conductivity or Seebeck coefficient.", "The values without an axis are for grains of all orientations side by side.", "While one sign of carrier conducts, the coefficient depends on how the relaxation time changes with energy, and not on its length. The second set of values has scattering in proportion to the density of states, which in doped crystals missed measurements by more, nearly always falling short, and sometimes had the wrong sign.", "Doping only moves the Fermi level in the static crystal's bands, which is crude at 10²¹ per cm³. Phonon drag and polarons are left out, and whether the crystal can be so doped or so heated isn't calculated.", "The remaining notes are on the crystal's structure and ground state.", "The gap in r²SCAN is typically 20 to 30% too narrow, by our tests."], "caution": "Some of these results are doubtful; see the notes after them.", "values": {"net_doping_per_cm3": [1e+18, 1e+19, 1e+20, 1e+21], "seebeck_coefficient_microvolt_per_K": {"300 K": [722, 524, 330, 155], "600 K": [810, 611, 414, 220], "900 K": [852, 654, 456, 259]}, "seebeck_coefficient_with_scattering_by_density_of_states_microvolt_per_K": {"300 K": [635, 437, 244, 96], "600 K": [744, 545, 348, 163], "900 K": [797, 599, 401, 207]}, "seebeck_coefficient_by_axis_microvolt_per_K": {"a": {"300 K": [754, 556, 360, 178], "600 K": [832, 634, 436, 239], "900 K": [869, 671, 473, 275]}, "b": {"300 K": [730, 532, 336, 155], "600 K": [808, 610, 412, 216], "900 K": [851, 653, 455, 258]}, "c": {"300 K": [708, 510, 316, 145], "600 K": [799, 600, 403, 210], "900 K": [843, 645, 447, 250]}}, "conductivity_over_relaxation_time_1e18_per_ohm_m_s": {"300 K": [0.0087, 0.086, 0.86, 8.1], "600 K": [0.0069, 0.069, 0.68, 6.5], "900 K": [0.0052, 0.052, 0.52, 4.9]}, "conductivity_over_relaxation_time_by_axis_1e18_per_ohm_m_s": {"a": {"300 K": [0.0055, 0.055, 0.56, 6.0], "600 K": [0.0055, 0.055, 0.55, 5.4], "900 K": [0.0045, 0.045, 0.45, 4.4]}, "b": {"300 K": [0.0055, 0.055, 0.55, 5.4], "600 K": [0.0044, 0.044, 0.44, 4.2], "900 K": [0.0033, 0.033, 0.33, 3.1]}, "c": {"300 K": [0.015, 0.15, 1.5, 13], "600 K": [0.011, 0.11, 1.1, 9.8], "900 K": [0.0077, 0.077, 0.77, 7.2]}}, "fermi_level_below_the_valence_band_top_eV": {"300 K": [-0.15, -0.09, -0.03, 0.05], "600 K": [-0.36, -0.24, -0.12, 0.01], "900 K": [-0.61, -0.43, -0.25, -0.06]}, "conductivity_mass_in_electron_masses": {"300 K": [3.3, 3.3, 3.3, 3.5], "600 K": [4.1, 4.1, 4.1, 4.4], "900 K": [5.4, 5.4, 5.5, 5.7]}, "seebeck_mass_in_electron_masses": {"300 K": [5.9, 5.9, 6.0, 6.4], "600 K": [5.8, 5.8, 5.8, 5.7], "900 K": [5.4, 5.4, 5.4, 5.3]}, "highest_power_factor_over_relaxation_time_1e10_W_per_m_K2_s": {"300 K": 19, "600 K": 31, "900 K": 33}, "doping_at_that_power_factor_per_cm3": {"300 K": 1e+21, "600 K": 1e+21, "900 K": 1e+21}, "seebeck_coefficient_at_that_power_factor_microvolt_per_K": {"300 K": 155, "600 K": 220, "900 K": 259}, "gap_of_these_bands_eV": 2.76}, "structure": {"cell": {"a": 5.073, "b": 7.314, "c": 4.992}, "sites": [["Zn", "4c", 0.0393, 0.25, 0.4951], ["Ge", "4a", 0, 0, 0], ["O", "4c", 0.4419, 0.25, 0.6142], ["O", "8d", 0.191, 0.5608, 0.6849]], "relaxed_in": "r²SCAN", "starting_structure": "a calculated one from the Materials Cloud three-dimensional crystals database, as copied in the data set Massive Atomic Diversity"}, "ground_state": {"method": "r²SCAN", "program": "dft", "energy_above_hull_meV_per_atom": 100, "magnetic_order": "none"}, "notes_on_the_results": {"notes": ["The bands have a gap of 2.76 eV, against a gap of 2.76 eV without spin–orbit coupling.", "Within 0.3 eV of their top, the valence bands have maxima at Γ (one valley), at a point near k = (0, 0.42, 0.24) (2 valleys, 0.05 eV lower), at a point near k = (0, 0.5, 0.21) (2 valleys, 0.06 eV lower), at the zone-boundary point k = (0, 0.5, 0) (one valley, shared by 2 bands, 0.19 eV lower) and further off at other points. Here k is in the reciprocal axes of the conventional cell. Valleys with a barrier of under 15 meV between them count as one.", "The highest power factor is sought among the dopings of 10¹⁷ to 10²¹ per cm³ that give the coefficient the carriers' own sign, and leave the Fermi level within 0.5 eV of the gap. At 300, 600 and 900 K it is still rising at one of those limits.", "The remaining notes are on the crystal's structure and ground state.", "Another structure of this formula, one from the Materials Project in space group R-3, lies 84 meV per atom below the crystal."], "on_the_method": {"known_error": "In our only tests with gaps over 1 eV in r²SCAN, on three oxides and TiCoSb, whose gaps reach 2.2 eV, it fell short of all 14 measured coefficients, typically by a third."}}, "run_times": {"this_property": ["r²SCAN+SOC single point with band energies, 3 runs (20 atoms, 72 k-points): from 19 s (bands at 25 k-points) to 32 s (bands at 94 k-points) on 16 vCPUs (AMD EPYC), summing to 75 s.", "BoltzTraP2, band interpolation and Boltzmann transport (20 atoms, 14 bands, 141 irreducible k-points): 5 s on 4 vCPUs (AMD EPYC).", "BoltzTraP2, band interpolation and search for valleys (20 atoms, 14 bands, 141 irreducible k-points): 2 s on 4 vCPUs (AMD EPYC).", "Together these used 20 vCPU-minutes."]}}